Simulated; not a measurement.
{"formula": "La2Zr2O7", "space_group": "Fd-3m", "property": "electric field gradients and quadrupole couplings", "method": {"name": "r²SCAN", "program": "dft", "known_error": "In our tests on 74 crystals, 83 quadrupole couplings of various elements lay typically 10% from the measured ones, and within 25% four times in five, though small ones can be far off."}, "notes": ["The gradients are for atoms at rest. Vzz is the tensor's principal value of largest size. A coupling is the size of eQVzz/h, for the isotope's tabulated quadrupole moment Q (Stone, IAEA, INDC(NDS)-0833, 2021). A site's number counts its element's sites in the structure's order.", "The remaining notes are on the crystal's structure and ground state.", "The gap in r²SCAN is typically 20 to 30% too narrow, by our tests."], "caution": "Some of these results are doubtful; see the notes after them.", "structure": {"origin_choice": 2, "cell": {"a": 10.814}, "sites": [["La", "16c", 0, 0, 0], ["Zr", "16d", 0.5, 0.5, 0.5], ["O", "8a", 0.125, 0.125, 0.125], ["O", "48f", 0.4184, 0.125, 0.125]], "relaxed_in": "r²SCAN", "starting_structure": "a measured one from the Crystallography Open Database"}, "values": {"sites": {"La": {"Vzz_1e21_V_per_m2": -15.8, "asymmetry": 0.0, "Vzz_axis": "along ⟨111⟩ (towards a neighbouring O)", "isotope": "139La", "quadrupole_coupling_size_MHz": 78.8, "highest_NQR_line_MHz": 16.9}, "Zr": {"Vzz_1e21_V_per_m2": 11.4, "asymmetry": 0.0, "isotope": "91Zr", "quadrupole_coupling_size_MHz": 48.3, "highest_NQR_line_MHz": 14.5}, "O1": {"Vzz_1e21_V_per_m2": 0.0}, "O2": {"Vzz_1e21_V_per_m2": 1.94, "asymmetry": 0.92, "isotope": "17O", "quadrupole_coupling_size_MHz": 1.2, "highest_NQR_line_MHz": 0.321}}}, "ground_state": {"method": "r²SCAN", "program": "dft", "energy_above_hull_meV_per_atom": 0, "magnetic_order": "none"}, "notes_on_the_results": {"notes": ["Where the asymmetry is near 1, Vzz's sign and axis say little.", "The remaining notes are on the crystal's structure and ground state.", "Learned potentials relaxed some other structures of this formula and put them higher, and DFT didn't calculate them, so one may still be lower."]}, "run_times": {"this_property": ["r²SCAN single point with electric field gradients (22 atoms, 5×5×5 k-mesh): 10 s on 4 vCPUs (AMD EPYC)."]}}